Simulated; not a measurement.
{"formula": "FeP4", "space_group": "P2_1/c", "property": "an insulator's gap by self-consistent GW, the same whatever the starting functional", "method": {"name": "QSGW, starting from the crystal as relaxed in r²SCAN", "program": "Our DFT code; VASP 6.6.1", "in_general": "Quasiparticle self-consistent GW iterates the levels and orbitals until they reproduce themselves, so it doesn't depend on the starting functional. Its screening lacks the attraction between electrons and holes and is too weak, so its gaps were 0.55 eV wider than measured ones on average over 154 crystals (Großmann and colleagues, 2025). Spin–orbit coupling and phonons, which both narrow gaps, are left out. Our DFT code calculates the first step and VASP the further cycles. Our own scripts extrapolate the first step in plane waves and k-points, add the cycles' change, corrected for their coarse mesh, and interpolate onto denser bands."}, "structure": {"cell": {"a": 4.615, "b": 13.641, "c": 6.997, "beta": 101.57}, "sites": [["Fe", "2a", 0, 0, 0], ["Fe", "4e", 0.1426, 0.1695, 0.3812], ["P", "4e", 0.0725, 0.7249, 0.8644], ["P", "4e", 0.1961, 0.5535, 0.2506], ["P", "4e", 0.2636, 0.6129, 0.6953], ["P", "4e", 0.3455, 0.1072, 0.1465], ["P", "4e", 0.3686, 0.056, 0.5706], ["P", "4e", 0.4927, 0.2195, 0.9686]], "relaxed_in": "r²SCAN", "starting_structure": "a calculated one from the Materials Project"}, "values": {"band_gap_by_QSGW_in_eV": null, "least_direct_gap_by_QSGW_in_eV": null}, "notes_on_the_results": {"notes": ["QSGW: no result. The cycles of GW don't settle. It counts as no value, but in a run on 2 k-points, with no correction, the gap in successive cycles was 1.63, 2.36, 1.84, 1.92, 2.10, 1.89, 2.01, 2.00, 1.93, 1.94, 1.88, 1.51, 1.46 eV.", "Its first step, G₀W₀ from HSE06 by our DFT code, gives a gap of 1.70 eV without spin–orbit coupling, with a numerical error of about ±0.10 eV. If the gap lies between d levels of Fe, it is among the least sure in GW, and two starts can differ by over 0.5 eV. "]}, "run_times": {"this_calculation": ["Our DFT code, G₀W₀@HSE06 quasiparticle energies with their ground state, 2 runs (30 atoms, 1,088 bands, 100 eV screening cutoff): 99 s (6 k-points) and 3.8 min (12 k-points) on 16 vCPUs (Intel Xeon).", "Our DFT code, G₀W₀@HSE06 quasiparticle energies with their ground state (30 atoms, 32 k-points, 1,088 bands, 100 eV screening cutoff): 2.6 min on 60 vCPUs (Intel Xeon).", "Our DFT code, G₀W₀@r²SCAN quasiparticle energies with their ground state, 2 runs (30 atoms, 2 k-points): 35 s (1,088 bands, 100 eV screening cutoff) and 50 s (1,162 bands, 105 eV screening cutoff) on 4 vCPUs (AMD EPYC).", "Our DFT code, G₀W₀@r²SCAN quasiparticle energies with their ground state (30 atoms, 2 k-points, 2,185 bands, 165 eV screening cutoff): 30 s on 16 vCPUs (AMD EPYC).", "Our DFT code, G₀W₀@r²SCAN quasiparticle energies with their ground state (30 atoms, 2 k-points, 4,216 bands, 260 eV screening cutoff): 2.5 min on 60 vCPUs (Intel Xeon).", "Our DFT code, r²SCAN single point with band energies, 2 runs (30 atoms, 20 k-points, bands at 7 k-points): 11 to 18 s each on 4 vCPUs."]}}